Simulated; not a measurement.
{"formula": "Mg3ZnO4", "space_group": "P-43m", "property": "point defect", "of": {"defect": "Yb on Zn's site"}, "method": {"name": "r²SCAN supercell at one k-point, searched from several starting structures in PBEsol, corrected for its size, and set against HSE06's band edges", "program": "VASP 6.6.1, with our DFT code for the band edges and the permittivity, and pydefect 0.10.1 for the correction", "known_error": "Levels of a 4f shell weren't checked against measurement, but in r²SCAN Eu's lay 1.1 and 2.9 eV nearer the valence band, in two crystals, than an empirical model of spectra puts them; formation energies were 0.5 eV off for Schottky and Frenkel pairs, nearly all in halides, and a like calculation of neutral oxygen vacancies was 0.8 eV off."}, "notes": ["An electron that might trap itself beside it wasn't sought. Only the nearest neighbours are listed, so longer bonds may be left out.", "The remaining notes are on the crystal's structure and ground state.", "The gap in r²SCAN is typically 20 to 30% too narrow, by our tests."], "caution": "Some of these results are doubtful; see the notes after them.", "values": {"stable_charges": null, "transition_levels": null, "formation_energy_with_fermi_level_at_valence_band_top_eV": null, "formation_energy_with_fermi_level_in_mid_gap_eV": null}, "structure": {"cell": {"a": 4.557}, "sites": [["Mg", "3c", 0, 0.5, 0.5], ["Zn", "1a", 0, 0, 0], ["O", "4e", 0.2518, 0.2518, 0.2518]], "relaxed_in": "r²SCAN", "starting_structure": "a calculated one from the Alexandria database"}, "ground_state": {"method": "r²SCAN", "program": "our DFT code", "energy_above_hull_meV_per_atom": 107, "magnetic_order": "none"}, "notes_on_the_results": {"notes": ["Charges from +2 to −2 were calculated, in a supercell of 72 atoms whose images lie 10.2 Å apart. There, at one mean-value k-point, away from Γ, VASP relaxed 14 defect structures with PBEsol, and then, with r²SCAN, the best at each charge that the defect held. A relaxation stops, often at its first step in the second functional, once it is predicted to gain under 4 meV more in the first or 8 meV in the second, and that gain is counted. One that runs out of steps may have up to 50 meV left. The size correction (after Kumagai and Oba) uses a static permittivity of 6.3.", "The band edges are HSE06's, by our DFT code, 4.5 eV apart. Aligned by the mean electrostatic potential, HSE06's valence-band top lies 0.87 eV below r²SCAN's, and its conduction-band bottom 0.23 eV above r²SCAN's, whose gap is 3.36 eV with the supercell's settings. Unless it is said below, a deep level stays put while those edges move, so its depth changes by that edge's shift.", "The defect's levels aren't settled, since at a charge of +2 and +1 a run didn't finish or didn't settle.", "The study goes on without counting those runs of the defect, so none of the numbers below is settled. That leaves no calculated state at a charge of +2 and +1, though one there may be stable. It may lie far lower, so any formation energy below may be far too high, and any charge beyond those that were calculated is a guess. The states that are counted give no level in the gap.", "At a charge of 0, it has 4 O at 2.17 Å, where Zn had 4 O at 1.99 Å.", "Formation energy, not settled: 1.41 eV with the Fermi level in mid-gap (1.41 eV at the valence-band top and 1.41 eV at the conduction-band bottom), under the conditions of growth that favour the defect most, with chemical potentials, counted from the elements at 0 K, of −3.76 eV for Yb and 0.00 eV for Zn, in equilibrium with elemental Zn, solid ZnO from the Materials Project and solid Yb₂O₃ from the Materials Project. These energies put the crystal 107 meV per atom above its competing phases of other formulas, so it is taken as level with them, which narrows the chemical potentials' range or fixes them.", "At a charge of +2 and +1 at least one starting structure didn't settle, or rearranged the whole cell, and is left out. Where Yb has a partly filled d or f shell, its levels are less sure, since r²SCAN misplaces such a shell. Spin–orbit coupling is left out, though it is strong in the f shell of Yb. Not every starting structure settled in the search for a distortion that traps a hole at a charge of 0, so a lower state at a charge of +1 may have been missed.", "The remaining notes are on the crystal's structure and ground state.", "Another structure of this formula, one from the Materials Project in space group Pm-3m, lies 85 meV per atom below the crystal."]}, "run_times": {"this_property": ["Our DFT code, r²SCAN single point (8 atoms, 5×5×5 k-mesh): 5 s on 4 vCPUs (AMD EPYC).", "Our DFT code, HSE06 single point with band energies (8 atoms, 54 k-points, bands at 1 k-point): 9 s on 16 vCPUs (AMD EPYC).", "Our DFT code, r²SCAN single point with band energies (8 atoms, 256 k-points, bands at 4 k-points): 7 s on 4 vCPUs (AMD EPYC).", "Our DFT code, r²SCAN DFPT Γ-point phonons, permittivity and Born charges with their ground state (8 atoms, 5×5×5 k-mesh, further k-points of its own for the field's response): 24 s on 4 vCPUs (AMD EPYC).", "pydefect, finite-size charge corrections, 7 runs: 2 to 3 s each on 4 vCPUs (AMD EPYC), summing to 17 s.", "Its runs, timed or not, include those on the perfect crystal, and any on an element, but not those behind its hull of competing phases."]}}